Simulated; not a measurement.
{"formula": "MgPtAuIn", "space_group": "F-43m", "property": "relaxed structure and formation energy", "method": {"name": "r²SCAN", "program": "our DFT code", "known_error": "On alloys and other crystals with few anions or none in our tests, it missed measured formation enthalpies by 0.05 eV per atom and volumes by 1.5% on average. Its competing phases and elements may have used any of our builds. Put on one zero, their energies agreed within 0.13 meV per atom in nine of ten, but about one magnetic run in fifty ended in another state."}, "notes": ["A learned potential took the relaxation's first steps, and DFT finished it. No distortion of lower symmetry was looked for, except any that an order of spins or orbitals brings, so the crystal may be unstable against one.", "The values with spin–orbit coupling rest on a further run, with no atom moved. All the others leave it out. In our tests on six compounds, our DFT code and VASP differed by 0.01 eV per atom on average in the coupling's effect on the formation energy.", "The hull is built from a list of measured and predicted phases of these elements, in the same method. Most of those were relaxed by a learned potential and then loosely by DFT, which in a few left the potential's cell as it was.", "In our tests the cohesive energies of 22 transition metals missed by 0.4 eV per atom on average, and a compound carries its elements' errors in proportion.", "The states at the Fermi level are averaged over about 0.1 eV.", "The formation energy is relative to hcp Mg, fcc Pt, fcc Au and tetragonal In.", "Our list of phases has no other structure of this formula, so none was compared."], "structure": {"cell": {"a": 6.547}, "sites": [["Mg", "4a", 0, 0, 0], ["Pt", "4c", 0.25, 0.25, 0.25], ["Au", "4d", 0.75, 0.75, 0.75], ["In", "4b", 0.5, 0.5, 0.5]], "relaxed_in": "r²SCAN", "before_relaxation": {"source": "a calculated one from the Alexandria database", "space_group": "F-43m", "cell": {"a": 6.607}, "sites": [["Mg", "4a", 0, 0, 0], ["Pt", "4c", 0.25, 0.25, 0.25], ["Au", "4d", 0.75, 0.75, 0.75], ["In", "4b", 0.5, 0.5, 0.5]]}}, "values": {"formation_energy_eV_per_atom": -0.56, "energy_above_hull_meV_per_atom": 75, "cohesive_energy_eV_per_atom": 3.86, "band_gap_eV": 0.0, "states_at_fermi_level_per_eV_per_atom": 0.28, "unenhanced_sommerfeld_coefficient_mJ_per_K2_per_mol_of_atoms": 0.65, "density_g_per_cm3": 12.57, "volume_Å3_per_atom": 17.54, "magnetic_order": "none", "formation_energy_with_spin_orbit_eV_per_atom": -0.537, "band_gap_with_spin_orbit_eV": 0.0, "states_at_fermi_level_with_spin_orbit_per_eV_per_atom": 0.29, "dimensions_of_bonding": 3, "is_polar": false, "nearest_neighbours_Å": {"Mg–Au": 2.83, "Mg–Pt": 2.83, "Pt–In": 2.83}, "neighbours": {"Mg": "4 Pt at 2.83 Å, 4 Au at 2.83 Å and 6 In at 3.27 Å", "Pt": "4 In at 2.83 Å, 4 Mg at 2.83 Å and 6 Au at 3.27 Å", "Au": "4 Mg at 2.83 Å, 4 In at 2.83 Å and 6 Pt at 3.27 Å", "In": "4 Pt at 2.83 Å, 4 Au at 2.83 Å and 6 Mg at 3.27 Å"}, "lowest_mixture_of_other_formulas": [{"formula": "PtIn2", "space_group": "Fm-3m", "share_of_atoms": 0.375, "formation_energy_eV_per_atom": -0.608, "structure_is_from": "the Materials Project"}, {"formula": "MgPt", "space_group": "P4/mmm", "share_of_atoms": 0.25, "formation_energy_eV_per_atom": -0.912, "structure_is_by_analogy": true}, {"formula": "Mg2Au3", "space_group": "I4/mmm", "share_of_atoms": 0.208, "formation_energy_eV_per_atom": -0.533, "structure_is_from": "Alexandria"}, {"formula": "MgAu3", "space_group": "Cmcm", "share_of_atoms": 0.167, "formation_energy_eV_per_atom": -0.408, "structure_is_from": "the Materials Project"}], "energy_above_that_mixture_meV_per_atom": 75}, "notes_on_the_results": {"notes": ["No lower state came from starting with parallel spins."]}, "run_times": {"relaxation_and_ground_state": ["The learned potential PET-MAD, first guess at the structure, which DFT may not use (4 atoms): 10 s on 4 vCPUs (Intel Xeon).", "Our DFT code, r²SCAN single point, 4 runs (4 atoms): from 4 s (432 k-points, light settings) to 7 s (432 k-points, spin-polarised, light settings) on 4 vCPUs (AMD EPYC), summing to 24 s.", "Our DFT code, r²SCAN relaxation, 2 runs (4 atoms, 4 steps): 7 s (8×8×8 k-mesh) and 18 s (14×14×14 k-mesh) on 4 vCPUs (AMD EPYC).", "Our DFT code, r²SCAN single point with band energies (4 atoms, 9×9×9 k-mesh, bands at 108 k-points): 8 s on 4 vCPUs (AMD EPYC).", "Our DFT code, r²SCAN single point with density of states (4 atoms, 2,000 k-points): 14 s on 4 vCPUs (AMD EPYC).", "Our DFT code, r²SCAN+SOC single point with density of states (4 atoms, 2,000 k-points): 12 s on 16 vCPUs (AMD EPYC).", "Together these used 8.6 vCPU-minutes."]}}